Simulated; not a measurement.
{"formula": "La5P4S", "space_group": "I4/mmm", "property": "relaxed structure and formation energy", "method": {"name": "r²SCAN+rVV10", "program": "dft"}, "notes": ["A learned potential took the relaxation's first steps, and DFT finished it. No distortion of lower symmetry was looked for, except any that an order of spins or orbitals brings, so the crystal may be unstable against one.", "The hull is built from a list of measured and predicted phases of these elements, in the same method. Most of those were relaxed by a learned potential and then loosely by DFT, which in a few left the potential's cell as it was.", "The states at the Fermi level are averaged over about 0.1 eV.", "A label such as La1 counts that element's sites, in the structure's order.", "The formation energy is relative to double hcp La, black P (measured enthalpies usually start from red P or else from white P, which lies higher) and orthorhombic S₈."], "structure": {"cell": {"a": 4.252, "c": 30.06}, "sites": [["La", "2a", 0, 0, 0], ["La", "4e", 0, 0, 0.2003], ["La", "4e", 0, 0, 0.3987], ["P", "4e", 0, 0, 0.0977], ["P", "4e", 0, 0, 0.3006], ["S", "2b", 0, 0, 0.5]], "relaxed_in": "r²SCAN+rVV10", "before_relaxation": {"source": "a calculated one from the Alexandria database", "space_group": "I4/mmm", "cell": {"a": 4.253, "c": 30.09}, "sites": [["La", "2a", 0, 0, 0], ["La", "4e", 0, 0, 0.2004], ["La", "4e", 0, 0, 0.3986], ["P", "4e", 0, 0, 0.0978], ["P", "4e", 0, 0, 0.3005], ["S", "2b", 0, 0, 0.5]]}}, "values": {"formation_energy_eV_per_atom": -1.981, "energy_above_hull_meV_per_atom": 14, "cohesive_energy_eV_per_atom": 5.82, "band_gap_eV": 0.0, "states_at_fermi_level_per_eV_per_atom": 0.21, "unenhanced_sommerfeld_coefficient_mJ_per_K2_per_mol_of_atoms": 0.49, "density_g_per_cm3": 5.2, "volume_Å3_per_atom": 27.17, "magnetic_order": "none", "dimensions_of_bonding": 3, "is_polar": false, "nearest_neighbours_Å": {"La–P": 2.94, "La–S": 3.01}, "neighbours": {"La1": "2 P at 2.94 Å and 4 S at 3.01 Å [LaP₂S₄ octahedron]", "La2": "6 P (5 at 3.01 and 1 at 3.08 Å) [LaP₆ octahedron]", "La3": "5 P (1 at 2.95 and 4 at 3.01 Å) and 1 S at 3.05 Å [LaP₅S octahedron]", "P1": "6 La (1 at 2.94, 4 at 3.01 and 1 at 3.08 Å)", "P2": "6 La (1 at 2.95 and 5 at 3.01 Å)", "S": "6 La (4 at 3.01 and 2 at 3.05 Å)"}, "lowest_mixture_of_other_formulas": [{"formula": "La6P5S", "space_group": "C2/m", "share_of_atoms": 0.8, "formation_energy_eV_per_atom": -1.971, "structure_is_from": "Alexandria"}, {"formula": "La3P2S", "space_group": "Immm", "share_of_atoms": 0.2, "formation_energy_eV_per_atom": -2.094, "structure_is_from": "Alexandria"}], "energy_above_that_mixture_meV_per_atom": 14}, "notes_on_the_results": {"notes": ["Through its 2 P and 4 S, La1 shares edges with 12 La, and corners with 6 La (La–S/P–La 180°). Through its 6 P, La2 shares edges with 12 La, and corners with 6 La (La–P–La 179 to 180°). Through its 5 P and 1 S, La3 shares edges with 12 La, and corners with 6 La (La–P/S–La 176 to 180°).", "Another structure of this formula, one from Alexandria in space group Immm, lies 10 meV per atom below the crystal. That structure has a formation energy of −1.992 eV per atom and 27.2 Å³ per atom, and is listed with 10 atoms in its primitive cell. On its own mesh of k-points, that structure's gap is zero in r²SCAN+rVV10.", "No lower state came from starting with parallel spins."], "on_the_method": {"known_error": "On compounds with a large volume per atom in our tests, it missed measured formation enthalpies by 0.06 eV per atom and volumes by 1.7% on average. Its competing phases and elements may have used any of our builds. Put on one zero, their energies agreed within 0.13 meV per atom in nine of ten, but about one magnetic run in fifty ended in another state."}}, "run_times": {"relaxation_and_ground_state": ["The learned potential PET-MAD, first guess at the structure, which DFT may not use (10 atoms): 13 s on 4 vCPUs (AMD EPYC).", "r²SCAN+rVV10 single point, 5 runs (10 atoms): from 9 s (128 k-points, light settings) to 19 s (324 k-points) on 4 vCPUs (AMD EPYC), summing to 65 s.", "r²SCAN+rVV10 relaxation (10 atoms, 144 k-points, 5 steps): 8 s on 16 vCPUs (AMD EPYC).", "r²SCAN+rVV10 single point with band energies (10 atoms, 243 k-points, bands at 106 k-points): 9 s on 16 vCPUs (AMD EPYC).", "Together these used 9.7 vCPU-minutes."]}}